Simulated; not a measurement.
{"formula": "Cs4KTl3Br8", "space_group": "R-3m", "property": "Bader charges", "method": {"name": "r²SCAN+rVV10, with Bader's analysis of the density", "program": "our DFT code", "known_error": "In our tests on over 100 crystals, our DFT code's and VASP's mean charges of an element differed by 0.01 e in the median, and by about 0.3 e at most, in perchlorates, where our DFT code's match a calculation with all the electrons."}, "notes": ["A Bader charge is not an oxidation state: in a salt it's usually smaller, and in an alloy it also counts how the atoms share the space.", "Our own script averages the atoms' charges, and gives any maximum of the density on a bond between two like atoms of a non-metal or metalloid to those atoms.", "The values leave out spin–orbit coupling.", "The remaining notes are on the crystal's structure and ground state.", "Without spin–orbit coupling, the gap in r²SCAN+rVV10 of a halide of Tl or Pb is typically about 10% too narrow.", "With spin–orbit coupling a gap in r²SCAN+rVV10 is usually too narrow, so it needn't be nearer the real one than the gap without."], "structure": {"cell": {"a": 9.743, "c": 23.927}, "sites": [["Cs", "3a", 0, 0, 0], ["Cs", "9e", 0.5, 0, 0], ["K", "3b", 0, 0, 0.5], ["Tl", "9d", 0.5, 0, 0.5], ["Br", "6c", 0, 0, 0.2421], ["Br", "18h", 0.1653, 0.8347, 0.5747]], "relaxed_in": "r²SCAN+rVV10", "starting_structure": "a calculated one from the Alexandria database"}, "values": {"mean_charges_e": {"Cs": 0.83, "K": 0.85, "Tl": 0.67, "Br": -0.77}, "mean_basin_volumes_Å3": {"Cs": 40.1, "K": 22.7, "Tl": 34.3, "Br": 44.8}}, "ground_state": {"method": "r²SCAN+rVV10", "program": "our DFT code", "energy_above_hull_meV_per_atom": 43, "magnetic_order": "none"}, "run_times": {"this_property": ["Our DFT code, r²SCAN+rVV10 single point with Bader charges (16 atoms, 4×4×4 k-mesh): 52 s on 4 vCPUs (Intel Xeon)."]}}